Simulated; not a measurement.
{"formula": "Bi2InS4Cl", "space_group": "C2/m", "property": "surface energy and band edges", "of": {"face": "(2 0 -3)", "termination": "S, with half a plane of Cl at 0.37 Å, S at 0.60 Å and Bi at 1.11 Å beneath it as cut"}, "method": {"name": "r²SCAN+rVV10 on a slab, with HSE06 for the band edges that are marked so", "program": "dft", "known_error": "In our tests on ten faces, ionisation energies were on average 0.4 eV off in HSE06 and 0.8 in r²SCAN, and up to 1.1 and 1.7 too low (MgO), and seven faces' affinities 0.3 and 0.4 eV off on average, and up to 0.9 and 1.2; the surface energy is untested."}, "notes": ["Layers, chains or molecules can stay where the learned potential left them, with forces under the limit, so the outer atoms' moves are unsure.", "The cut isn't flat, but goes round some atoms.", "The slab is bare and stoichiometric. A learned potential (PET-OMat) chose its cut and starting positions, from which r²SCAN+rVV10 relaxed it, with its middle held. A reconstruction may have been missed.", "The remaining notes are on the crystal's structure and ground state.", "Without spin–orbit coupling, the gap in r²SCAN+rVV10 of a compound of Pb, Bi or Po can be far wider than the real one, as it is in PbTe and Bi₂Te₃.", "With spin–orbit coupling a gap in r²SCAN+rVV10 is usually too narrow, so it needn't be nearer the real one than the gap without."], "structure": {"cell": {"a": 12.382, "b": 3.908, "c": 8.47, "beta": 115.01}, "sites": [["Bi", "4i", 0.2035, 0, 0.7234], ["In", "2a", 0, 0, 0], ["S", "4i", 0.1623, 0, 0.3179], ["S", "4i", 0.3749, 0, 0.0549], ["Cl", "2d", 0, 0.5, 0.5]], "relaxed_in": "r²SCAN+rVV10", "starting_structure": "a calculated one from the Materials Project", "slab": {"atoms": 96, "thickness_A": 16.9, "surface_cell": {"a": 7.82, "b": 16.96, "gamma": 96.6}}}, "values": {"surface_energy_J_per_m2": 0.35, "ionisation_energy_eV": 7.0, "electron_affinity_eV": 5.08, "ionisation_energy_hse06_eV": 7.29, "electron_affinity_hse06_eV": 4.95, "gap_at_face_eV": 1.93, "tensile_surface_stress_averaged_over_directions_N_per_m": 0.5, "outer_atoms_move_out_from_slab_middle_A": {"S": 0.06}}, "ground_state": {"method": "r²SCAN+rVV10", "program": "dft", "energy_above_hull_meV_per_atom": 0, "magnetic_order": "none"}, "notes_on_the_results": {"notes": ["The cut breaks 3.0 Bi–Cl (3.12 Å) bonds per nm², besides 12.2 Bi–S (3.13 to 3.25 Å) contacts, for the two new faces together.", "The values leave out spin–orbit coupling, which takes the crystal's gap from 1.93 to 1.72 eV, and can move both band edges."]}, "run_times": {"this_property": ["The learned potential PET-OMat, first guess at the structure, which DFT may not use (8 atoms): 9 s on 4 vCPUs (AMD EPYC).", "The learned potential PET-OMat, screening and relaxations of candidate slabs, 3 runs (at most 128 atoms): from 75 s (1 face) to 4.8 min (14 faces) on 16 vCPUs (AMD EPYC), summing to 8.5 min.", "r²SCAN+rVV10 relaxation in a fixed cell, 6 runs (cell with vacuum): from 21 s (24 atoms, 10 k-points, 9 steps) to 76 s (96 atoms, 3 k-points, 7 steps) on 16 vCPUs (AMD EPYC), summing to 4.0 min.", "r²SCAN+rVV10 single point, 10 runs: from 7 s (16 atoms, 48 k-points) to 58 s (96 atoms, 6 k-points, cell with vacuum) on 16 vCPUs (AMD EPYC), summing to 3.4 min.", "r²SCAN+rVV10 single point, 2 runs: 8 s (8 atoms, 72 k-points) and 25 s (24 atoms, 8 k-points, cell with vacuum) on 4 vCPUs (AMD EPYC).", "r²SCAN+rVV10 single point with band energies, 3 runs (cell with vacuum): from 35 s (40 atoms, 12 k-points, bands at 21 k-points) to 2.4 min (96 atoms, 6 k-points, bands at 17 k-points) on 16 vCPUs (AMD EPYC), summing to 3.7 min.", "r²SCAN+rVV10 single point with band energies, 2 runs (8 atoms, bands at 1 k-point): 8 s (36 k-points) and 9 s (54 k-points) on 4 vCPUs (AMD EPYC).", "HSE06 single point with band energies (8 atoms, 54 k-points, bands at 6 k-points): 18 s on 16 vCPUs (AMD EPYC).", "HSE06 single point, 3 runs (cell with vacuum): from 35 s (32 atoms, 4 k-points) to 2.6 min (64 atoms, 2 k-points) on 16 vCPUs (AMD EPYC), summing to 3.9 min.", "Together these used 6.4 vCPU-hours.", "These runs were for 3 cuts of its faces together."]}}